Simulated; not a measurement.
{"formula": "Co4Si", "space_group": "I4/m", "property": "surface energy and work function", "of": {"face": "(1 2 1)", "termination": "Co4Si, with Co4Si at 2.03 Å beneath it as cut"}, "method": {"name": "r²SCAN on a slab", "program": "dft", "known_error": "In our r²SCAN tests on four faces of Fe and Ni, work functions were 0.25 to 1.0 eV too low, and Fe's mean surface energy matched measurement; other magnets' are untested."}, "notes": ["The slab was started in the crystal's magnetic order, and no other was tried at the face.", "The surface stress is rough: in our test on one face of a metal, it went from 0.8 to 1.9 N/m with the mesh and the thickness.", "The moments are sizes, for each element's outermost atoms, however deep those lie. Each is within a sphere whose radius is about 0.4 of its atom's shortest bond, so a change in that bond at the face changes the value by that alone.", "The cut breaks 33.7 Co–Co (2.44 to 2.49 Å) and 22.5 Co–Si (2.43 to 2.51 Å) bonds per nm², for the two new faces together.", "The slab is bare and stoichiometric. A learned potential (PET-OMat) chose its cut and starting positions, from which r²SCAN relaxed it. A reconstruction may have been missed, and no other thickness was tried.", "The remaining notes are on the crystal's structure and ground state.", "r²SCAN puts the magnetic metals Cr, Fe and Co too low in energy beside many of their compounds, so one that has been made can seem unstable, most of all where that element is among its competing phases.", "r²SCAN can give a metal moments that are too large, or that the real one lacks, and can choose the wrong order."], "caution": "The crystal's structure or ground state is in some doubt; see the notes after the results.", "values": {"surface_energy_J_per_m2": 1.93, "work_function_eV": 4.94, "tensile_surface_stress_averaged_over_directions_N_per_m": 3.8, "outer_atoms_move_out_from_slab_middle_A": {"Co": -0.07, "Si": 0.04}, "moment_within_spheres_of_topmost_atoms_μB": {"Co": 1.79}, "their_moment_within_spheres_in_the_crystal_μB": {"Co": 1.68}}, "structure": {"cell": {"a": 5.488, "c": 3.594}, "sites": [["Co", "8h", 0.1972, 0.3969, 0], ["Si", "2a", 0, 0, 0]], "relaxed_in": "r²SCAN", "starting_structure": "a calculated one from the Alexandria database", "slab": {"atoms": 30, "thickness_A": 12.2, "surface_cell": {"a": 4.28, "b": 6.56, "gamma": 107.9}}}, "ground_state": {"method": "r²SCAN", "program": "dft", "energy_above_hull_meV_per_atom": 84, "magnetic_order": "ferromagnetic"}, "notes_on_the_results": {"notes": ["The remaining notes are on the crystal's structure and ground state.", "Another structure of this formula, one from Alexandria in space group P-1, lies 11 meV per atom below the crystal."]}, "run_times": {"this_property": ["The learned potential PET-OMat, first guess at the structure, which DFT may not use (5 atoms): 12 s on 4 vCPUs (AMD EPYC).", "The learned potential PET-OMat, screening and relaxations of candidate slabs, 3 runs (at most 96 atoms): from 38 s (1 face) to 1.7 min (15 faces) on 16 vCPUs (AMD EPYC), summing to 3.0 min.", "r²SCAN relaxation in a fixed cell, 6 runs (spin-polarised, cell with vacuum): from 98 s (15 atoms, 121 k-points, 6 steps) to 7.6 min (40 atoms, 45 k-points, 8 steps) on 16 vCPUs, summing to 21 min.", "r²SCAN single point, 11 runs (spin-polarised): from 53 s (5 atoms, 3,718 k-points) to 7.6 min (40 atoms, 91 k-points, cell with vacuum) on 16 vCPUs (Intel Xeon), summing to 34 min.", "Together these used 16 vCPU-hours.", "These runs were for 6 cuts of its faces together."]}}